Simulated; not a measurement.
{"formula": "CaGeSi", "space_group": "C2/m", "property": "Bader charges", "method": {"name": "r²SCAN, with Bader's analysis of the density", "program": "our DFT code", "known_error": "In our tests on over 100 crystals, our DFT code's and VASP's mean charges of an element differed by 0.01 e in the median, and by about 0.3 e at most, in perchlorates, where our DFT code's match a calculation with all the electrons."}, "notes": ["A Bader charge is not an oxidation state: in a salt it's usually smaller, and in an alloy it also counts how the atoms share the space.", "Our own script averages the atoms' charges, and gives any maximum of the density on a bond between two like atoms of a non-metal or metalloid to those atoms.", "Electrons between the atoms, as in an electride, count as an atom's unless the density has a maximum there."], "caution": "The crystal's structure or ground state is in some doubt; see the notes after the results.", "values": {"mean_charges_e": {"Ca": 1.37, "Ge": -0.79, "Si": -0.58}, "mean_basin_volumes_Å3": {"Ca": 14.8, "Ge": 28.2, "Si": 26.4}}, "structure": {"cell": {"a": 10.765, "b": 3.902, "c": 6.755, "beta": 102.12}, "sites": [["Ca", "4i", 0.2475, 0, 0.2523], ["Ge", "4i", 0.0512, 0, 0.8459], ["Si", "4i", 0.4535, 0, 0.6469]], "relaxed_in": "r²SCAN", "starting_structure": "a calculated one from the Alexandria database"}, "ground_state": {"method": "r²SCAN", "program": "our DFT code", "energy_above_hull_meV_per_atom": 15, "magnetic_order": "none"}, "notes_on_the_results": {"notes": ["The remaining notes are on the crystal's structure and ground state.", "Another structure of this formula, one from OQMD in space group R-3m, lies 6 meV per atom below the crystal."]}, "run_times": {"this_property": ["Our DFT code, r²SCAN single point with Bader charges (6 atoms, 750 k-points): 9 s on 16 vCPUs (Intel Xeon)."]}}